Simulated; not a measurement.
{"formula": "BaNi6Al12", "space_group": "R-3m", "property": "orbital make-up of the electronic states", "method": {"name": "r²SCAN, with Löwdin's projections of the states", "program": "our DFT code", "known_error": "In our tests on 61 crystals, our DFT code and VASP agreed within 0.05 eV on a centre and 1 point on a share nine times in ten, but another choice of orbitals often changes a share by 10 to 60% of itself, and typically moves a centre by 0.1 eV, or by 0.3 for an early metal's d and 0.7 for a metal's p."}, "notes": ["Our DFT code projects the states on free atoms' orbitals, made orthogonal by Löwdin's method, and our own script averages over energy, so counts and shares are approximate.", "A shell's centre is the mean energy of the middle 80% of its filled states, over all its element's atoms, and its marks are the means around their 10% and 90% points. Its count includes its share of the bonds, so a formally empty shell has one too.", "Energies are from the Fermi level, and states are counted down to −12 eV, or −17 for Ba 5p and Al 3p. A shell may have gaps between its marks, so its centre is a mean and needn't be a level. Weight in a distant band can pull a mark far out, and the centre too.", "Densities of states are of both spins, and are converged to about 5%, except beside narrow peaks and in dips. Those at the Fermi level are averaged over about 0.1 eV, so beside a steep edge they take in its tail.", "The rest of the states lies in shells that aren't named, such as most elements' outer s, or in no orbital, as between the atoms. Most metals' empty p shells aren't projected on, so their neighbours' counts and shares take in part of that weight.", "The empty d shell of Ba is projected on for the shares, and not for the counts.", "The d shell of Ba is wide enough to take in part of the neighbours' states, so its weight at the Fermi level can be too high.", "These states are calculated without spin–orbit coupling, which would split Ba 5p."], "structure": {"cell": {"a": 11.032, "c": 8.41}, "sites": [["Ba", "3a", 0, 0, 0], ["Ni", "18h", 0.1397, 0.8603, 0.599], ["Al", "18g", 0.3762, 0, 0.5], ["Al", "18h", 0.0903, 0.9097, 0.342]], "relaxed_in": "r²SCAN", "starting_structure": "a calculated one from the Alexandria database"}, "values": {"filled_shells": {"Ba 5p": {"electrons_per_atom": 5.9, "centre_eV": -13.91, "lower_mark_eV": -14.1, "upper_mark_eV": -12.4}, "Ni 3d": {"electrons_per_atom": 9.0, "centre_eV": -2.74, "lower_mark_eV": -4.0, "upper_mark_eV": -1.7}, "Al 3p": {"electrons_per_atom": 2.3, "centre_eV": -4.05, "lower_mark_eV": -8.3, "upper_mark_eV": -1.1}}, "states_at_the_fermi_level_per_eV_per_atom": 0.24, "mean_states_per_eV_per_atom_in_ranges_from_the_fermi_level": {"−1.5 to 0 eV": 0.31, "−0.3 to 0 eV": 0.2, "0 to 0.3 eV": 0.32, "0 to 1.5 eV": 0.34}, "shares_at_the_fermi_level_percent": {"Al 3p": 46, "Ni 3d": 33, "Ba 5d": 4, "the rest": 17}, "states_at_the_fermi_level_per_eV_per_atom_of_its_element": {"Ba 5d": 0.19, "Ni 3d": 0.25, "Al 3p": 0.17}}, "ground_state": {"method": "r²SCAN", "program": "our DFT code", "energy_above_hull_meV_per_atom": 88, "magnetic_order": "none"}, "notes_on_the_results": {"notes": ["Within 1.5 eV of the Fermi level the density of states, per eV and atom and averaged over about 0.1 eV, is highest (0.62) at the lower end of that range. Within 1.5 eV of the Fermi level it is lowest (0.19) at −0.20 eV."]}, "run_times": {"this_property": ["Our DFT code, r²SCAN single point with density of states, 2 runs (19 atoms, 6×6×6 k-mesh, 11×11×11 k-mesh for the density of states): 18 to 29 s each on 16 vCPUs (AMD EPYC).", "Of these, the runs added for the analysis of the shells (methods run: r²SCAN) used 4.8 vCPU-minutes.", "Of these, the runs added for the analysis of the Fermi level (methods run: r²SCAN) used 7.7 vCPU-minutes.", "A calculation may also rest on runs that weren't added for it."]}}